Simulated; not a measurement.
{"formula": "Bi2RuO5", "space_group": "P2_1/c", "property": "band gap", "method": {"name": "HSE06, without phonons or spin–orbit coupling", "program": "dft", "known_error": "In our one test on a magnet of a 4d or 5d metal HSE06's gap was about 2 eV wider than the measured one, and in 44 magnetic insulators of 3d metals it missed by 0.7 eV on average."}, "notes": ["Whether the gap is direct is judged in the zone of the magnetic cell, which is twice as large as the crystal's primitive cell and folds its bands.", "Spin–orbit coupling, which is left out, may change this gap.", "The remaining notes are on the crystal's structure and ground state.", "The magnetic orders were compared without spin–orbit coupling, which is strong on Ru, and can change which is lowest.", "r²SCAN can choose the wrong magnetic order, or give one to a crystal that really has none."], "caution": "Some of these results are doubtful; see the notes after them.", "values": {"band_gap_eV": 1.64, "gap_type": "indirect", "least_direct_gap_eV": 1.67, "band_gap_with_spin_orbit_eV": null}, "structure": {"cell": {"a": 3.898, "b": 15.316, "c": 7.91, "beta": 94.2}, "sites": [["Bi", "4e", 0.1776, 0.2457, 0.3223], ["Bi", "4e", 0.2526, 0.5762, 0.8684], ["Ru", "4e", 0.2396, 0.567, 0.4169], ["O", "4e", 0.1378, 0.1717, 0.5794], ["O", "4e", 0.1958, 0.5027, 0.2081], ["O", "4e", 0.2377, 0.6419, 0.6286], ["O", "4e", 0.2615, 0.0452, 0.0627], ["O", "4e", 0.2719, 0.6775, 0.2818]], "relaxed_in": "r²SCAN", "starting_structure": "a calculated one from the Alexandria database"}, "ground_state": {"method": "r²SCAN", "program": "dft", "energy_above_hull_meV_per_atom": 95, "band_gap_eV": 0.29, "band_gap_with_spin_orbit_eV": 0.27, "magnetic_order": "antiferromagnetic"}, "notes_on_the_results": {"notes": ["HSE06 can hold up moments and open a false gap in a compound of a 4d or 5d metal that is really a metal, as many ruthenates and molybdates are.", "HSE06 with spin–orbit coupling isn't set up here for magnets. The change that the coupling makes in r²SCAN would leave a gap of 1.62 eV, but what it does to this partly filled shell there needn't hold in HSE06.", "The remaining notes are on the crystal's structure and ground state.", "The crystal's relaxation began in space group Pnma with 32 atoms in the primitive cell, and didn't keep that symmetry.", "One compound that might be among its lowest competing phases, Bi₁₅Ru₁₆O₅₅ (from the Materials Project, space group Cm, with 172 atoms in its primitive cell), went uncalculated, so the energy above the hull may be too low.", "The ground state's band edges weren't searched for again with spin–orbit coupling, so its gap with that may be too wide."]}, "run_times": {"this_property": ["HSE06 single point with band energies (64 atoms, 6 k-points, bands at 3 k-points, spin-polarised): 9.3 min on 32 vCPUs (Intel Xeon).", "PBEsol+U single point (64 atoms, 4 k-points, spin-polarised): 65 s on 4 vCPUs (Intel Xeon).", "PBEsol+U single point (64 atoms, 4 k-points, spin-polarised): 14 s on 16 vCPUs (Intel Xeon).", "PBEsol+U search for the lowest filling of the orbitals (64 atoms, 4 k-points, spin-polarised, light settings): 6.4 min on 16 vCPUs (Intel Xeon).", "HSE06 single point with band energies (64 atoms, 6 k-points, bands at 3 k-points, spin-polarised): 25 min on 32 vCPUs (Intel Xeon).", "Together these used 20 vCPU-hours."]}}